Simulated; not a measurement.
{"formula": "PtSe2", "space_group": "P-3m1", "property": "the optical frequencies, with the atoms that move in each", "method": {"name": "lattice dynamics at Γ, starting from the crystal as relaxed in MS2", "program": "VASP 6.6.1", "run_in": "MS2", "as_run": ["VASP calculated the vibrations at Γ from displacements in MS2, for the relaxed crystal."], "in_general": "The harmonic frequencies at the zone centre of the primitive cell are calculated in the ground state's own method and magnetic order, for a metal or an insulator. They leave out the longitudinal shift, anharmonicity and the rest of the zone, so they can't show that a crystal is stable. Against 15 or more crystals' measurements, r²SCAN's and HSE06's highest frequency was typically 2 or 3% off, more if soft. Our DFT code gives the force constants, or VASP the forces on displaced atoms, from which our own scripts take them. The scripts impose the crystal's symmetry and the acoustic sum rule, and find the modes."}, "notes": ["VASP calculated the vibrations at Γ from displacements in MS2, for the relaxed crystal."], "values": {"lowest_optical_vibration_at_Γ_in_cm⁻¹": 183, "highest_vibration_at_Γ_without_the_longitudinal_shift_in_cm⁻¹": 236}, "structure": {"cell": {"a": 3.698, "c": 5.974}, "sites": [["Pt", "1a", 0, 0, 0], ["Se", "2d", "1/3", "2/3", 0.2173]], "relaxed_in": "MS2", "starting_structure": "a measured one from the Crystallography Open Database"}, "notes_on_the_results": {"notes": ["Optical vibrations at Γ in cm⁻¹, each with the element that has the largest share of its kinetic energy: 183 (×2, 100% Se), 207 (100% Se), 224 (×2, 55% Se), 236 (55% Se). In a polar crystal these are the transverse frequencies.", "Each element's frequency in cm⁻¹, if one of its atoms moved in every primitive cell, all in step, with the other atoms held, as a root mean square over sites and directions: Pt 153 and Se 181. That leaves out the forces between an atom and its own copies, the nearest 3.7 Å away, so an atom that moved alone could be far faster. The root mean square of all the frequencies at Γ, with the three acoustic ones as zero, is 172 cm⁻¹."]}, "run_times": {"this_calculation": ["VASP, MS2 forces in one displaced cell for Γ phonons, 3 runs (3 atoms, 450 k-points): 53 to 60 s each on 16 vCPUs (AMD EPYC), summing to 2.8 min."]}}